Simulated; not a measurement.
{"formula": "Cs2Np2SnSe6", "space_group": "C2/m", "property": "electric field gradients and quadrupole couplings", "method": {"name": "r²SCAN+rVV10", "program": "dft", "known_error": "In our tests on 74 crystals, none a known magnet or with a U, 83 quadrupole couplings lay typically 10% from the measured ones, but small ones can be far off, and in four salts with nearly degenerate d orbitals Fe's Mössbauer splittings were mostly 1.6 to 3 times too large."}, "notes": ["The gradients are for atoms at rest. Vzz is the tensor's principal value of largest size. A coupling is the size of eQVzz/h, for the isotope's tabulated quadrupole moment Q (Stone, IAEA, INDC(NDS)-0833, 2021). A site's number counts its element's sites in the structure's order.", "Spin–orbit coupling is left out, which can move the gradients at and beside Np and Sn. In our tests it moved some heavy elements' by next to nothing, and Bi's in Bi₂Se₃ by over half.", "The gradients are those of the magnetic state, whose order, uneven filling of the orbitals or slight distortion can give a site a gradient or an asymmetry that the structure's symmetry forbids. Where it makes a site's atoms differ, the largest is given. An NQR line leaves out the hyperfine field of that order, which would split it.", "The remaining notes are on the crystal's structure and ground state.", "A partly filled 5f shell has several states in r²SCAN, and a calculation can end in one that is up to 0.1 eV per atom above the lowest, with another gap and another ranking of the magnetic orders.", "The ground state's moments on neptunium are the spins alone, without the orbital moments that spin–orbit coupling brings. The real moments on neptunium, and their order, may be quite different, or they may vanish.", "r²SCAN puts the filled 5f levels of neptunium too high and the empty ones too low, so the real gap may be much wider than r²SCAN's.", "r²SCAN+rVV10 can choose the wrong magnetic order, or give one to a crystal that really has none."], "caution": "The crystal's structure or ground state is in some doubt; see the notes after the results.", "values": {"sites": {"Cs": {"Vzz_1e21_V_per_m2": -10.5, "asymmetry": 0.2, "Vzz_axis": "at 44° to its shortest bond (to Se)", "isotope": "133Cs", "quadrupole_coupling_size_MHz": 0.875, "highest_NQR_line_MHz": 0.187}, "Np": {"Vzz_1e21_V_per_m2": null}, "Sn": {"Vzz_1e21_V_per_m2": -1.54, "asymmetry": 0.39}, "Se1": {"Vzz_1e21_V_per_m2": 7.77, "asymmetry": 0.18}, "Se2": {"Vzz_1e21_V_per_m2": 7.68, "asymmetry": 0.21}}}, "structure": {"cell": {"a": 7.301, "b": 12.658, "c": 8.729, "beta": 105.3}, "sites": [["Cs", "4g", 0, 0.1613, 0], ["Np", "4h", 0, 0.3336, 0.5], ["Sn", "2c", 0, 0, 0.5], ["Se", "4i", 0.2887, 0, 0.3154], ["Se", "8j", 0.2314, 0.173, 0.6838]], "relaxed_in": "r²SCAN+rVV10", "starting_structure": "a calculated one from the Alexandria database"}, "ground_state": {"method": "r²SCAN+rVV10", "program": "dft", "energy_above_hull_meV_per_atom": 37, "magnetic_order": "antiferromagnetic"}, "notes_on_the_results": {"notes": ["In 10²¹ V/m², Vzz comes out as +11.0 (asymmetry 0.00) at Np. That isn't given as a value, since the f shell may be partly filled, and this calculation can't be relied on for which of its orbitals are filled.", "The remaining notes are on the crystal's structure and ground state.", "Relaxing the crystal in its magnetic order failed or led to another order, so its structure is not its own minimum."]}, "run_times": {"this_property": ["r²SCAN+rVV10 single point with electric field gradients, 2 runs (22 atoms, 50 k-points, spin-polarised): 47 s to 2.4 min each on 16 vCPUs."]}}